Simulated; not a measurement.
{"formula": "C16H20O3", "space_group": "P-1", "property": "spin–orbit splittings at the band edges", "method": {"name": "r²SCAN with spin–orbit coupling", "program": "dft", "known_error": "In our tests on 11 semiconductors with no atom heavier than tellurium, r²SCAN's split-off energies were typically 5% under the measured ones (in Carrier and Wei, arXiv:cond-mat/0403409), while its gaps are usually too narrow, and its spin splittings have had only one test against measurement (Sakano et al., arXiv:1205.3005)."}, "notes": ["The bands, and so the gap, were made self-consistent with spin–orbit coupling, with no atom moved.", "The crystal has an inversion, which with time reversal keeps every level twofold, so no band's spins are split.", "Coordinates of k are in the reciprocal axes of the conventional cell.", "The remaining notes are on the crystal's structure and ground state.", "In a crystal of molecules, the gap in r²SCAN+rVV10 was typically 35 to 45% narrower than by G₀W₀ in our tests."], "structure": {"cell": {"a": 7.992, "b": 8.562, "c": 10.542, "alpha": 69.08, "beta": 79.37, "gamma": 91.15}, "sites": [["C", "2i", -0.0104, 0.2379, 0.41], ["C", "2i", 0.0406, 0.7639, 0.9435], ["C", "2i", 0.0375, 0.2385, 0.2696], ["C", "2i", 0.0828, 0.7509, 0.8148], ["C", "2i", 0.1032, 0.1996, 0.4966], ["C", "2i", 0.1286, 0.2067, 0.0107], ["C", "2i", 0.1672, 0.7446, 0.0352], ["C", "2i", 0.1873, 0.7204, 0.5408], ["C", "2i", 0.1977, 0.5316, 0.616], ["C", "2i", 0.2071, 0.2175, 0.2175], ["C", "2i", 0.2377, 0.7635, 0.3849], ["C", "2i", 0.252, 0.201, 0.0898], ["C", "2i", 0.2755, 0.1698, 0.452], ["C", "2i", 0.3314, 0.163, 0.8341], ["C", "2i", 0.3446, 0.2232, 0.2967], ["C", "2i", 0.4163, 0.409, 0.2492], ["H", "2i", 0.0645, 0.1816, 0.6052], ["H", "2i", 0.1005, 0.4593, 0.5938], ["H", "2i", 0.1322, 0.6283, 0.1263], ["H", "2i", 0.1686, 0.8469, 0.0742], ["H", "2i", 0.1607, 0.6846, 0.3512], ["H", "2i", 0.1781, 0.495, 0.7282], ["H", "2i", 0.2151, 0.7354, 0.7787], ["H", "2i", 0.2254, 0.8945, 0.3251], ["H", "2i", 0.2803, 0.7903, 0.5698], ["H", "2i", 0.295, 0.7396, 0.9795], ["H", "2i", 0.3221, 0.4958, 0.5781], ["H", "2i", 0.3164, 0.4891, 0.2649], ["H", "2i", 0.3713, 0.7408, 0.3592], ["H", "2i", 0.3294, 0.1487, 0.736], ["H", "2i", 0.3825, 0.1801, 0.0551], ["H", "2i", 0.3757, 0.0505, 0.9034], ["H", "2i", 0.4169, 0.2729, 0.8177], ["H", "2i", 0.4753, 0.4523, 0.139], ["H", "2i", 0.5131, 0.4161, 0.3081], ["H", "2i", 0.4887, 0.9367, 0.6443], ["O", "2i", 0.1601, 0.1845, 0.8885], ["O", "2i", 0.3744, 0.1136, 0.5313], ["O", "2i", 0.4802, 0.1299, 0.2683]], "relaxed_in": "r²SCAN+rVV10", "starting_structure": "a measured one from the Crystallography Open Database"}, "values": {"r²SCAN_gap_without_the_coupling_eV": 2.16, "r²SCAN_gap_with_the_coupling_eV": 2.16, "valence_top_at": "zone-boundary point k = (0.5, −0.5, 0)", "conduction_bottom_at": "Γ", "valence_spin_splitting_meV": 0, "valence_spin_splitting_coefficient_α_eV_Å": 0, "conduction_spin_splitting_meV": 0, "conduction_spin_splitting_coefficient_α_eV_Å": 0}, "ground_state": {"method": "r²SCAN+rVV10", "program": "dft", "energy_above_hull_meV_per_atom": 151, "magnetic_order": "none"}, "notes_on_the_results": {"notes": ["Without the coupling, neither edge is a threefold level that lies clear of the other bands, so no split-off energy is given.", "The remaining notes are on the crystal's structure and ground state.", "Its volume ends 9% smaller than in the measured structure from which it began. The calculation leaves out thermal and zero-point expansion."]}, "run_times": {"this_property": ["r²SCAN single point, 2 runs (78 atoms): 12 s (18 k-points) and 43 s (75 k-points) on 16 vCPUs (Intel Xeon).", "r²SCAN single point with band energies, 3 runs (78 atoms, 18 k-points): from 23 s (bands at 52 k-points) to 56 s (bands at 77 k-points) on 16 vCPUs (Intel Xeon), summing to 1.7 min.", "r²SCAN+SOC single point with band energies (78 atoms, 18 k-points, with a search for the band edges over many further k-points): 31 s on 16 vCPUs (Intel Xeon).", "Together these used 51 vCPU-minutes."]}}